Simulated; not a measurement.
{"property": "capture of carriers at a defect's level", "host": "α-quartz SiO₂", "formula": "SiO2", "space_group": "P3_221", "defect": "S on a site of O next to an interstitial O", "symbol": "S_O–O_i", "level": "(0/-1)", "method": "Every value is calculated by DFT, and not measured, in our plane-wave PAW DFT code. Each is under its method's name: the screened hybrid HSE06; DD-r²SCAN, which is r²SCAN with a share of 1/ε∞ = 0.417 of unscreened exact exchange; the middle-range hybrid HISS; or plain r²SCAN, whose gap is too narrow. The cell has 144 sites, on r²SCAN's lattice, with one mean-value k-point and smooth cutoffs centred on 510 eV (HSE06 and HISS) and 540 eV (DD-r²SCAN and r²SCAN). Each charge's start came from a search of many sites, shapes and spins in r²SCAN and HSE06, on an earlier build. HSE06 relaxed those starts. To find two states that a downhill path joins, one charge's structure is then given the other charge and relaxed. Each method relaxed both states at those spins, and followed each along the line through the minima, with closed shells kept unpolarised. Lower electronic states were searched for at both minima's structures, and not at the other points. The points take a looser SCF tolerance than the default, which moved a test's energy by under 0.2 meV. Where the carrier leaves its orbital on the defect, the difference of the two curves is extended as a straight line. Levels have Kumagai and Oba's correction (Phys. Rev. B 89, 195205), and count from that method's own band edges. The ions beyond the cell are added, as a second vibration that a point charge displaces, to the relaxation energies, Huang–Rhys factors, light, barriers and cross-sections. Cross-sections follow Alkauskas, Yan and Van de Walle (Phys. Rev. B 90, 075202), on each method's anharmonic curves. All take HSE06's electron–phonon coupling with the bands within 26 meV of the edge, uncorrected for the cell's charge, and a point charge's Sommerfeld factor at HSE06's harmonic mean mass. That analysis is by our own code. There is no spin–orbit coupling, dispersion term, vibrational entropy or narrowing of the gap by vibrations.", "lab_check": {"result": "This kind missed most of the marks that were set before it was compared with measurements. Only its levels passed. The figures are HSE06's, mostly for Si, Ge and GaN, and no gate oxide or silicon nitride was checked.", "levels": "Passed in HSE06 and DD-r²SCAN, and missed in the other two. 55 of 57 were found, and missed by 0.13 eV on average (10% of the gap), and by up to 0.67. DD-r²SCAN's missed by 0.13, HISS's by 0.18 and r²SCAN's by 0.28. Differences within a host missed by 0.14 eV, which is 90% of their mean size, though those over 0.2 eV had the right sign in 93% of pairs. The only three in oxides (Ga₂O₃ and ZnO) were all about 0.4 eV too shallow (34 to 71% of their depth). HSE06's gaps of GaN and AlN are 8% too narrow, and the other hybrids' 5 to 16% too wide. Oxides' gaps may be further off.", "relaxation_energies": "Missed. 20 were too large by 0.17 eV on average (53% of the measured mean), as an offset and not a factor, and the other hybrids' were larger still. In GaN about 0.07 eV of that comes from how the measured ones are defined. Changes within a host were good to 28%, and those over 0.1 eV had the right sign in 96% of pairs. Ten phonon energies were 37% too low, largely as they leave out the ions beyond the cell.", "light": "Missed. All 16 energies were too low, by 0.45 eV on average (17%; DD-r²SCAN's missed by 12% and HISS's by 11%) and by up to 1.3 in ZnO, though changes over 0.2 eV within a host all had the right sign. Ten widths in GaN were within 11% on average, but their order was unreliable.", "cross_sections": "Missed badly. 30 of 44 got a value. The 16 that release under three times their relaxation energy were off by a median factor of 10, and by up to 10⁵. The other 14 were off by a median factor of about 6,000, and by up to 10¹⁰ or more, nearly all too low, as were all 7 at attractive centres.", "barriers": "Missed. The cross-sections' own had a value for only 11, which missed by 0.02 eV on average, or as much as their size. Of the 16 classical barriers on the curves, 8 were under 0.1 eV, and the rest were 0.12 to 2.3 eV. So a high barrier or a small cross-section here doesn't show that the real capture is slow."}, "known_error": "A random sample, of 69 levels of 25 defects, was repeated in HSE06 in a cell about twice as large, at one k-point. In gaps over 2 eV the levels moved by 0.3% of the gap on average, the relaxation energies by 1.5% of their mean and the barriers by 5% of theirs. In narrower gaps those were 1.3%, 7% and 27%, the last mostly in a few cases. Cross-sections typically moved under twofold, but at worst by over 10⁵ (in Ge). By the later, fuller set of those repeats, about one in nine distances between the minima, and one in seven Huang–Rhys factors, moved by 10% or more. Searching 26 crossings in all coordinates changed their barriers by about 20% of their mean, and lowered 5 by over 0.1 eV. In a small cell, VASP's HSE06 repeated 172 sums of the two relaxation energies to 0.3% of their mean in the wider gaps, and to 0.5% in the narrower. In one more it ended in another electronic state, and was 55% higher. A barrier that rests on an extended curve is rough. Searching 61 defects again, with three times the random moves, found a lower state at 7 of their 183 stable charges (4%).", "definitions": "Q is the mass-weighted distance along the straight line from the higher charge's minimum (x = 0) to the lower's (x = 1). A charge's relaxation energy is its energy at the other's structure above its own minimum. Its phonon energy is from the cell's curvature along Q about that minimum, and its Huang–Rhys factor counts the phonons in its relaxation. A barrier on the curves is the least classical energy at which the two states meet, with the carrier at its band's edge. Tunnelling or a crossing off the line can make a real activation energy far lower, and a repulsive centre's field adds to it. Marcus's is (released − λ)²/4λ, for the mean relaxation energy λ, where the two are within twofold. A capture is inverted if it releases more than the final charge's relaxation energy. Light's energies are vertical ones, between the level and that band's edge. They're given where they lie in the gap and both charges keep the carrier on the defect, and don't show that it glows. A width is at half height, for a Gaussian. It takes one vibration along the line for all those in the cell, and so is narrower than they would give wherever soft and stiff ones both take part. A cross-section is for direct capture by many phonons alone, into one final structure, and is the coefficient over √(3kT/m), with the density-of-states mass. It leaves out capture through excited or hydrogen-like states, other vibrations, Auger capture and light, so a real one can be far larger. The carrier is taken to be in its band, though many oxides trap holes by themselves. A host's atom between the sites, with an empty site beside it, has sometimes just swung aside by about 1 Å, with its bonds whole. A small v is a vacancy.", "notes_with_values_in_HSE06_unless_they_name_another_method": ["Some of these results are doubtful; see the notes after them."], "band_gap_eV": {"HSE06": 7.82, "DD-r²SCAN": 10.58, "HISS": 8.97, "r²SCAN": 6.61}, "level_above_valence_band_eV": {"HSE06": 5.57, "DD-r²SCAN": 7.18, "HISS": 6.26, "r²SCAN": 4.55}, "distance_between_the_minima_u½Å": {"HSE06": 8.6, "DD-r²SCAN": 9.84, "HISS": 9.65, "r²SCAN": 8.55}, "longest_move_of_an_atom_Å": {"HSE06": 0.69, "DD-r²SCAN": 0.8, "HISS": 0.8, "r²SCAN": 0.71}, "part_of_each_relaxation_energy_from_ions_beyond_the_cell_eV": 0.33, "states": [{"charge": 0, "net_spin_μB": 0, "structure_in_HSE06": "One S lies 0.98 Å from a 2-fold site of O, with 1 O at 1.67 Å and 1 Si at 2.06 Å. Of the host's other atoms, these have drawn apart: Si–O from 1.62 to 2.70 Å.", "relaxation_energy_eV": {"HSE06": 3.41, "DD-r²SCAN": 3.92, "HISS": 3.81, "r²SCAN": 3.12}, "phonon_energy_meV": {"HSE06": 29, "DD-r²SCAN": 32, "HISS": 32, "r²SCAN": 29}, "Huang_Rhys_factor": {"HSE06": 110.0, "DD-r²SCAN": 110.0, "HISS": 110.0, "r²SCAN": 98.0}}, {"charge": -1, "net_spin_μB": 1, "structure_in_HSE06": "One S lies between the sites, with 1 Si at 2.08 Å and 2 O at 2.43 to 2.62 Å.", "relaxation_is_a_rough_one_from_an_extended_curve_in": "HSE06 and r²SCAN", "relaxation_energy_eV": {"HSE06": 2.92, "DD-r²SCAN": 3.17, "HISS": 3.14, "r²SCAN": 2.81}, "phonon_energy_meV": {"HSE06": 26, "DD-r²SCAN": 28, "HISS": 28, "r²SCAN": 25}, "Huang_Rhys_factor": {"HSE06": 100.0, "DD-r²SCAN": 100.0, "HISS": 100.0, "r²SCAN": 100.0}}], "electron_capture": {"reaction": "S_O–O_i(0) + e⁻ → S_O–O_i(-1)", "centre": "neutral", "energy_released_eV": {"HSE06": 2.25, "DD-r²SCAN": 3.4, "HISS": 2.71, "r²SCAN": 2.06}, "barrier_rests_on_an_extended_curve_in": "HSE06, DD-r²SCAN and r²SCAN", "barrier_on_the_curves_eV": {"HSE06": 0.07, "DD-r²SCAN": 0.01, "HISS": 0.04}, "Marcus's_barrier_eV": {"HSE06": 0.07, "DD-r²SCAN": 0.0, "HISS": 0.04, "r²SCAN": 0.07}, "emitted_light_eV": {"DD-r²SCAN": 0.23}, "absorbed_light_that_frees_the_carrier_eV": {"HSE06": 5.66, "DD-r²SCAN": 7.32, "HISS": 6.53, "r²SCAN": 5.18}, "direct_multiphonon_cross_section_at_300_K_cm²": {"HSE06": 4e-15, "DD-r²SCAN": 3.9e-14, "HISS": 1.9e-14, "r²SCAN": 1.8e-15}, "its_range_among_the_hybrids_in_decades": 1.0, "in_HSE06": {"coupling_eV_per_u½Å": 0.02, "coupling_taken_at": "S_O–O_i(-1)", "Sommerfeld_factor_at_300_K": 1.0, "coefficient_at_300_K_cm³_per_s": 6.7e-08, "cross_section_cm²": {"150 K": 2.7e-15, "450 K": 4.9e-15}, "its_activation_energy_near_300_K_eV": 0.01}}, "hole_capture": {"reaction": "S_O–O_i(-1) + h⁺ → S_O–O_i(0)", "centre": "attractive", "energy_released_eV": {"HSE06": 5.57, "DD-r²SCAN": 7.18, "HISS": 6.26, "r²SCAN": 4.55}, "barrier_on_the_curves_eV": {"DD-r²SCAN": "not found, as the level stops moving", "HISS": "not found, as the level stops moving"}, "Marcus's_barrier_eV": {"HSE06": 0.46, "DD-r²SCAN": 0.93, "HISS": 0.56, "r²SCAN": 0.21}, "emitted_light_eV": {"HSE06": 2.16, "DD-r²SCAN": 3.26, "HISS": 2.45, "r²SCAN": 1.43}, "its_width_at_0_K_eV": {"HSE06": 0.56, "DD-r²SCAN": 0.5, "HISS": 0.5, "r²SCAN": 0.53}, "absorbed_light_that_frees_the_carrier_eV": {"DD-r²SCAN": 10.35}, "doubts_on_the_cross_section": "In r²SCAN the curves cross close to the minimum at which the coupling was taken, where a coupling that is linear in the move vanishes, so the cross-section may be off tenfold or more, mostly by being too small. An attractive centre often captures much faster through its hydrogen-like states.", "direct_multiphonon_cross_section_at_300_K_cm²": {"HSE06": 6e-23, "r²SCAN": 5e-19}, "in_HSE06": {"coupling_eV_per_u½Å": 0.016, "coupling_taken_at": "S_O–O_i(-1)", "Sommerfeld_factor_at_300_K": 63.0, "coefficient_at_300_K_cm³_per_s": 3.4e-16, "cross_section_cm²": {"150 K": 3e-23, "450 K": 1.6e-22}, "its_activation_energy_near_300_K_eV": 0.05}}, "agreement_between_methods": {"the_level_lies": {"in the gap's upper half": "HSE06, DD-r²SCAN, HISS and r²SCAN"}, "the_lower_barrier_on_the_curves_is": {"the electron's": "HSE06 and r²SCAN"}, "the_electron's_capture_is": {"not inverted": "HSE06, HISS and r²SCAN", "inverted": "DD-r²SCAN"}, "the_hole's_capture_is": {"inverted": "HSE06, DD-r²SCAN, HISS and r²SCAN"}, "range_of_λ_among_the_hybrids_as_percent_of_its_mean": 11}, "atoms_in_HSE06": {"orbital_that_takes_the_carrier": "By Löwdin's projections at x = 0.5 and one k-point, which can make like atoms differ, it has 60% on S1 (mostly p) and 29% on O1 (mostly p), and 0% on the half of the atoms that is furthest from the defect.", "bonds_and_near_distances_that_change_most_Å_from_0_to_-1": ["Si1–O1 2.705 → 1.802", "O1–S1 1.669 → 2.434", "Si2–S1 2.669 → 2.863", "O2–Si1 1.608 → 1.741", "Si1–O5 1.605 → 1.651", "Si1–O3 1.609 → 1.651"], "columns": "atom | place at x = 0, in Å from the defect's middle | move to x = 1, in Å | moments at x = 0 and 1, in μB | Bader charges likewise", "nearest_atoms": ["S1 | 0.00 0.00 0.00 | -0.12 -0.46 -0.50 | 0.00 0.70 | -0.16 -0.80", "O1 | -0.26 1.05 1.27 | 0.28 0.49 -0.40 | 0.00 0.14 | -1.41 -1.59", "Si1 | 1.17 1.37 -1.00 | -0.27 -0.04 0.31 | 0.00 0.02 | 3.24 3.27", "Si2 | -1.87 1.28 1.42 | 0.34 0.05 -0.18 | 0.00 0.01 | 3.33 3.33", "O2 | 1.41 0.48 -2.32 | 0.11 0.22 0.13 | 0.00 0.04 | -1.67 -1.65", "O3 | 2.48 1.68 -0.12 | -0.10 -0.06 0.11 | 0.00 0.00 | -1.67 -1.67", "O4 | -2.51 -0.13 1.81 | 0.53 0.00 -0.03 | 0.00 0.01 | -1.68 -1.68", "O5 | 0.46 2.76 -1.37 | -0.11 -0.01 0.05 | 0.00 0.00 | -1.67 -1.67"]}, "curves_in_HSE06": {"columns": "x | Q in u½Å | the cell's energy in eV above its own minimum, of S_O–O_i(0) | of S_O–O_i(-1). Brackets mark a point that the curve leaves out, as one charge's electrons are changing their state there or before it, and a dash one that wasn't obtained.", "points": ["-0.52 | -4.47 | 2.582 | –", "-0.39 | -3.33 | 1.404 | –", "-0.26 | -2.25 | 0.617 | –", "-0.15 | -1.29 | 0.190 | (2.999)", "0.00 | 0.00 | 0.000 | (2.480)", "0.17 | 1.43 | 0.187 | 1.809", "0.33 | 2.87 | 0.642 | 1.258", "0.50 | 4.30 | 1.229 | 0.797", "0.67 | 5.73 | 1.852 | 0.410", "0.83 | 7.16 | 2.466 | 0.122", "1.00 | 8.60 | 3.074 | 0.000", "1.19 | 10.21 | 3.859 | 0.247", "1.28 | 11.02 | 4.395 | 0.643", "1.39 | 11.95 | (5.271) | 1.448", "1.49 | 12.81 | – | 2.645"]}, "host_crystal": {"primitive_cell_Å": ["4.9192 0.0000 0.0000", "-2.4596 4.2602 0.0000", "0.0000 0.0000 5.4160"], "supercell_matrix": [[-2, 1, 0], [-2, -3, 0], [2, 1, 2]], "nearest_image_Å": 13, "means_over_directions_in_r²SCAN": {"optical_permittivity": 2.4, "static_permittivity": 4.5, "mean_longitudinal_optical_phonon_meV": 124}, "masses_of_one_band_and_valley_in_HSE06": {"electron": {"density_of_states": 0.49, "harmonic_mean": 0.49}, "hole": {"density_of_states": 4.2, "harmonic_mean": 3.0}}}, "notes_on_the_results": {"notes_with_values_in_HSE06_unless_they_name_another_method": ["At the other charge's structure S_O–O_i(0) has a lower electronic state than the one whose values are given: by 0.16 eV in HSE06 (net spin 0 μB), 0.52 eV in DD-r²SCAN (net spin 2 μB), 0.35 eV in HISS (net spin 2 μB) and 0.16 eV in r²SCAN (net spin 0 μB).", "This S_O–O_i(-1) lies 0.07 eV above the lowest that was found at that charge, and so is metastable. The level between the two charges' lowest states is at 5.50 eV from the valence band's edge.", "In S_O–O_i(-1), S has left its site.", "S_O–O_i(-1) is never the lowest charge (a negative U), by at least 0.26 eV: 0 and -2 are equal at 5.24 eV from the valence band's edge.", "In HSE06, DD-r²SCAN, HISS and r²SCAN an atom moves by over 0.6 Å, so one straight vibration describes the change only roughly.", "In DD-r²SCAN and HISS the level stops moving along the line before it reaches the valence band. An excited state, which an extended curve may follow, or other motions could still take it there, so this doesn't show that holes are captured slowly.", "A level that involves a strongly relaxed state can depend on the cell. "]}, "run_times": ["HSE06 relaxation and search for lower electronic states in our DFT code, 4 runs (145 atoms): 17 to 40 s each on one H100.", "HSE06 in our DFT code: both charges' relaxations, the points of both curves, and the searches for lower electronic states (145 atoms): 140 s on one H100.", "HSE06 relaxation of the perfect supercell, and band edges in the primitive cell, in our DFT code (144 atoms): 15 s on one H200.", "HSE06 electron–phonon couplings with the band edges in our DFT code (145 atoms): 118 s on one H100.", "DD-r²SCAN in our DFT code: both charges' relaxations, the points of both curves, and the searches for lower electronic states (145 atoms): 269 s on one H100.", "DD-r²SCAN relaxation of the perfect supercell, and band edges in the primitive cell, in our DFT code (144 atoms): 14 s on one H200.", "HISS in our DFT code: both charges' relaxations, the points of both curves, and the searches for lower electronic states (145 atoms): 252 s on one H100.", "HISS relaxation of the perfect supercell, and band edges in the primitive cell, in our DFT code (144 atoms): 24 s on one H200.", "r²SCAN in our DFT code: both charges' relaxations, the points of both curves, and the searches for lower electronic states (145 atoms): 733 s on 32 vCPUs (AMD EPYC 9755).", "r²SCAN relaxation of the perfect supercell, and band edges in the primitive cell, in our DFT code (144 atoms): 10 s on 32 vCPUs (AMD EPYC)."]}